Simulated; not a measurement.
{"formula": "Li4GeO4", "space_group": "Cmcm", "property": "Seebeck coefficient against doping and temperature", "of": {"carriers": "electrons"}, "method": {"name": "Boltzmann equation at a constant relaxation time, on HSE06's bands with spin–orbit coupling, as our own script fitted them to its levels and r²SCAN's", "program": "The DFT code and BoltzTraP2 26.3.1", "known_error": "In our only tests with gaps over 1 eV in r²SCAN, on three oxides and TiCoSb, whose gaps reach 2.2 eV, it fell short of all 14 measured coefficients, typically by a third."}, "notes": ["BoltzTraP2 interpolated the bands from 108 k-points that symmetry leaves distinct, and misses further points near the edges by about 2 meV.", "Each mass is that of one parabolic band with as many electrons and the same conductivity or Seebeck coefficient.", "The values without an axis are for grains of all orientations side by side.", "While one sign of carrier conducts, the coefficient depends on how the relaxation time changes with energy, and not on its length. The second set of values has scattering in proportion to the density of states, which in doped crystals missed measurements by more, nearly always falling short, and sometimes had the wrong sign.", "The highest power factor is sought among the dopings of 10¹⁷ to 10²¹ per cm³ that give the coefficient the carriers' own sign, and leave the Fermi level within 0.5 eV of the gap.", "Doping only moves the Fermi level in the static crystal's bands, which is crude at 10²¹ per cm³. Phonon drag and polarons are left out, and whether the crystal can be so doped or so heated isn't calculated.", "The remaining notes are on the crystal's structure and ground state.", "The gap in r²SCAN is typically 20 to 30% too narrow, by our tests."], "caution": "Some of these results are doubtful; see the notes after them.", "values": {"net_doping_per_cm3": [1e+18, 1e+19, 1e+20, 1e+21], "seebeck_coefficient_microvolt_per_K": {"300 K": [-421, -229, -78, null], "600 K": [-512, -316, -138, null], "900 K": [-565, -368, -182, null]}, "seebeck_coefficient_with_scattering_by_density_of_states_microvolt_per_K": {"300 K": [-371, -184, -51, null], "600 K": [-462, -268, -99, null], "900 K": [-514, -318, -136, null]}, "seebeck_coefficient_by_axis_microvolt_per_K": {"a": {"300 K": [-421, -229, -78, null], "600 K": [-512, -316, -138, null], "900 K": [-566, -369, -182, null]}, "b": {"300 K": [-421, -229, -78, null], "600 K": [-512, -316, -138, null], "900 K": [-566, -368, -182, null]}, "c": {"300 K": [-421, -228, -78, null], "600 K": [-511, -315, -138, null], "900 K": [-565, -368, -182, null]}}, "conductivity_over_relaxation_time_1e18_per_ohm_m_s": {"300 K": [0.049, 0.48, 4.6, null], "600 K": [0.047, 0.47, 4.6, null], "900 K": [0.046, 0.45, 4.4, null]}, "conductivity_over_relaxation_time_by_axis_1e18_per_ohm_m_s": {"a": {"300 K": [0.052, 0.52, 5.0, null], "600 K": [0.05, 0.5, 4.9, null], "900 K": [0.049, 0.49, 4.8, null]}, "b": {"300 K": [0.048, 0.48, 4.6, null], "600 K": [0.047, 0.46, 4.5, null], "900 K": [0.045, 0.45, 4.4, null]}, "c": {"300 K": [0.046, 0.45, 4.3, null], "600 K": [0.044, 0.44, 4.3, null], "900 K": [0.043, 0.42, 4.1, null]}}, "fermi_level_above_the_conduction_band_bottom_eV": {"300 K": [-0.06, 0.01, 0.13, null], "600 K": [-0.18, -0.05, 0.11, null], "900 K": [-0.32, -0.13, 0.08, null]}, "conductivity_mass_in_electron_masses": {"300 K": [0.58, 0.58, 0.61, null], "600 K": [0.6, 0.6, 0.62, null], "900 K": [0.62, 0.62, 0.64, null]}, "seebeck_mass_in_electron_masses": {"300 K": [0.57, 0.57, 0.58, null], "600 K": [0.58, 0.58, 0.58, null], "900 K": [0.58, 0.58, 0.59, null]}, "highest_power_factor_over_relaxation_time_1e10_W_per_m_K2_s": {"300 K": 3.1, "600 K": 8.7, "900 K": 15}, "doping_at_that_power_factor_per_cm3": {"300 K": 4e+19, "600 K": 1e+20, "900 K": 2e+20}, "seebeck_coefficient_at_that_power_factor_microvolt_per_K": {"300 K": -131, "600 K": -135, "900 K": -136}, "gap_of_these_bands_eV": 6.19}, "structure": {"cell": {"a": 7.754, "b": 7.307, "c": 6.038}, "sites": [["Li", "8e", 0.1612, 0, 0], ["Li", "8g", 0.1474, 0.2721, 0.25], ["Ge", "4c", 0, 0.6601, 0.25], ["O", "8f", 0, 0.2042, 0.5067], ["O", "8g", 0.1951, 0.5366, 0.25]], "relaxed_in": "r²SCAN", "starting_structure": "a measured one from the Crystallography Open Database"}, "ground_state": {"method": "r²SCAN", "program": "dft", "energy_above_hull_meV_per_atom": 0, "magnetic_order": "none"}, "notes_on_the_results": {"notes": ["The bands are r²SCAN's, corrected by a fit to HSE06's own levels at 54 k-points. Near the edges the fit misses a point that is left out of it by about 10 meV, on average.", "The bands have a gap of 6.19 eV, against a gap of 5.04 eV in r²SCAN with spin–orbit coupling.", "Within 0.3 eV of their bottom, the conduction bands have minima at Γ (one valley). Near the valence band's top the fit misses one of HSE06's own levels by 27 meV.", "A null Seebeck coefficient at one doping is where the Fermi level would lie over 0.5 eV beyond the gap, which wasn't calculated.", "The remaining notes are on the crystal's structure and ground state.", "Learned potentials relaxed some other structures of this formula and put them higher, and DFT didn't calculate them, so one may still be lower."]}, "run_times": {"this_property": ["r²SCAN+SOC single point with band energies, 5 runs (18 atoms, 60 k-points): from 6 s (bands at 7 k-points) to 15 s (bands at 59 k-points) on 16 vCPUs, summing to 48 s.", "Gaussian-process model of a hybrid's correction to the bands, 4 runs: 1 to 2 s each on 4 vCPUs (AMD EPYC), summing to 7 s.", "HSE06+SOC single point with band energies, 3 runs (18 atoms, 32 k-points, light settings): from 59 s (bands at 18 k-points) to 71 s (bands at 12 k-points) on 16 vCPUs (AMD EPYC), summing to 3.2 min.", "BoltzTraP2, band interpolation and Boltzmann transport (18 atoms, 12 bands, 108 irreducible k-points): 6 s on 4 vCPUs (AMD EPYC).", "BoltzTraP2, band interpolation and search for valleys (18 atoms, 12 bands, 108 irreducible k-points): 3 s on 4 vCPUs (AMD EPYC).", "Together these used 65 vCPU-minutes."]}}